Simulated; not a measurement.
{"material": "amorphous Si₅₁Mg₃₁B₁₈ oxide", "family": "silicate glasses and oxynitrides", "design": {"base": "Si", "second": "B", "second_percent": 18, "third": "Mg", "third_percent": 31, "fourth": null, "fourth_percent": 0, "nitrogen": 0}, "nominal_atomic_percent": {"B": 6.92, "Mg": 11.92, "O": 61.54, "Si": 19.62}, "method": "One cell of this glass, which learned potentials quenched from the melt and DFT then relaxed. One cell's values scatter about the glass's. Springs kept the hot anions from pairing. So fast a quench leaves more disorder than a real glass has, and the composition may really crystallise or unmix. VASP then calculated the cells in r²SCAN+rVV10 at one k-point, without spin. A cell counts as relaxed if no force is over 0.15 eV/Å. A learned potential proposes how the ions follow a strain or a field, and directions in which it slides are pinned. That can leave one cell's modulus a fifth too high. The moduli are Voigt's averages, an upper bound. Neighbours are counted within 1.32 times the cation's usual distance to its three nearest anions, and their means are over the cations. The mean bond length averages each kind of bond's median. The formation energy is from the elements' crystals and molecules, whose runs had their own cutoff and k-meshes, with no correction. The electrons' responses are plain r²SCAN's. The spectrum is of independent electrons on a finer mesh, with the empty bands raised by HSE06's shift. Tauc's line is fitted where α is 30,000 to 200,000 per cm, and no gap is given where it ends well below the cells' lowest transitions. The index is at 633 nm, from ε∞ in a finite field, with that spectrum's dispersion.", "check_against_measurements": {"summary": "Against measurements on dense films and bulk glasses of oxides and oxynitrides, this method's mean error, and its root-mean-square error in a change, were: density 1% low and 5% (45 cases); Young's modulus 18% low and 21% (29 cases); index 1% high and 3% (34 cases); dielectric constant κ 3% low and 37% (76 cases); Tauc gap 13% low and 23% (31 cases, and 1 with no value). Over amorphous materials of all sorts, they were 1% high and 2% for 50 bond lengths, and 1% high and 13% for 53 coordination numbers. No formation energy or thermal conductivity was compared.", "properties": {"density": {"bar": "met", "least_change_taken_as_resolved": "12%"}, "Young's modulus": {"bar": "missed, with an error in a change of 21% (23% among films), against a bar of 11% and 64% for predicting no change", "least_change_taken_as_resolved": "26%"}, "refractive index": {"bar": "missed, with an error in a change of 4.1% among films, against a bar of 3.5% and 19% for predicting no change", "least_change_taken_as_resolved": "7%"}, "dielectric constant κ": {"bar": "missed, with an error in a change of 37% (45% among films), against a bar of 15% and 90% for predicting no change", "least_change_taken_as_resolved": "45%"}, "Tauc gap": {"bar": "missed, with an error in a change of 23%, against a bar of 9% and 39% for predicting no change", "least_change_taken_as_resolved": "26%"}, "mean bond length": {"bar": "missed, with an error in a change of 2.7% among films, against a bar of 2% and 22% for predicting no change", "least_change_taken_as_resolved": "4%"}, "mean coordination number": {"bar": "missed, with an error in a change of 13% (15% among films), against a bar of 10% and 69% for predicting no change", "least_change_taken_as_resolved": "17%"}}}, "atoms_in_the_cell": {"B": 6, "Mg": 12, "O": 61, "Si": 20}, "density_g_per_cm3": 2.558, "youngs_modulus_gpa": 83.964, "mean_coordination": 4.053, "mean_bond_length_angstrom": 1.725, "formation_energy_ev_per_atom": -2.926, "static_dielectric_constant": 5.777, "refractive_index": 1.551, "tauc_gap_ev": 6.535, "bulk_modulus_gpa": 63.088, "shear_modulus_gpa": 32.845, "electronic_dielectric_constant": 2.378, "hse06_gap_between_levels_at_gamma_ev": 5.892, "failures": [], "structure_from_the_learned_potential": {"cubic_cell_side_angstrom": 10.719, "positions_angstrom": {"B": [[8.346, 0.926, 3.817], [8.973, 10.666, 0.645], [4.255, 2.338, 4.555], [2.728, 8.301, 6.829], [10.612, 3.91, 10.32], [2.807, 0.649, 0.125]], "Mg": [[6.065, 9.549, 7.488], [0.971, 9.909, 1.773], [6.839, 3.307, 3.38], [7.572, 7.287, 6.971], [5.132, 5.235, 4.629], [3.93, 10.412, 5.118], [2.08, 1.463, 3.073], [1.813, 8.329, 4.092], [8.854, 5.53, 1.831], [9.854, 2.25, 1.898], [3.26, 0.12, 8.32], [2.181, 5.696, 6.288]], "O": [[10.358, 10.183, 8.651], [5.052, 8.621, 9.492], [7.095, 4.603, 1.925], [1.605, 1.19, 8.217], [6.641, 1.618, 9.564], [7.434, 5.684, 7.905], [3.199, 10.094, 10.325], [9.95, 7.67, 9.054], [5.574, 10.579, 0.546], [9.625, 4.639, 3.73], [3.118, 1.656, 9.969], [5.009, 3.325, 4.04], [2.68, 4.07, 10.128], [8.871, 7.157, 2.964], [1.216, 4.623, 5.093], [8.738, 9.587, 10.538], [10.114, 0.21, 1.318], [4.368, 6.576, 3.499], [5.033, 3.142, 8.044], [7.287, 0.1, 3.614], [9.907, 3.882, 0.759], [5.778, 9.969, 5.568], [1.13, 10.488, 3.713], [8.598, 3.582, 8.818], [4.014, 4.965, 6.274], [6.458, 4.308, 10.068], [4.563, 4.797, 1.036], [8.444, 5.888, 10.338], [0.523, 10.587, 6.256], [3.794, 1.255, 3.878], [3.034, 7.529, 7.963], [0.722, 2.84, 3.068], [6.088, 8.595, 3.231], [0.555, 2.791, 9.855], [7.132, 4.834, 4.701], [0.062, 5.08, 9.53], [5.902, 2.461, 1.209], [7.872, 8.569, 5.114], [3.118, 9.602, 6.778], [5.129, 0.496, 7.88], [8.003, 0.908, 0.856], [2.459, 6.39, 0.499], [3.869, 2.308, 5.902], [2.061, 7.613, 5.869], [10.521, 6.746, 0.774], [4.416, 6.042, 9.453], [9.812, 1.722, 7.448], [3.564, 9.071, 3.765], [1.124, 5.453, 2.607], [7.946, 9.01, 8.01], [7.238, 2.079, 7.088], [2.445, 3.507, 7.77], [4.373, 8.327, 1.35], [9.08, 3.836, 6.194], [9.065, 6.466, 5.575], [5.593, 7.592, 7.304], [2.174, 0.691, 1.287], [8.387, 2.153, 3.282], [10.406, 8.647, 4.631], [1.401, 8.085, 2.216], [9.39, 0.468, 4.581]], "Si": [[5.984, 1.836, 8.113], [9.967, 6.389, 10.019], [0.575, 4.34, 3.688], [3.522, 5.314, 10.619], [7.687, 4.892, 9.218], [3.874, 3.532, 6.984], [9.183, 9.135, 9.029], [6.721, 9.501, 4.38], [9.075, 7.676, 4.413], [0.209, 0.611, 7.665], [2.079, 2.796, 9.242], [4.594, 9.351, 0.155], [4.565, 8.062, 2.991], [8.668, 2.832, 7.384], [10.672, 10.279, 4.798], [1.257, 6.644, 1.541], [6.008, 4.099, 0.869], [6.482, 1.189, 0.372], [8.68, 4.916, 5.076], [4.572, 7.343, 8.516]]}}, "structure_relaxed_by_dft": {"cubic_cell_side_angstrom": 10.713, "positions_angstrom": {"B": [[8.346, 0.935, 3.809], [8.962, 10.652, 0.656], [4.261, 2.347, 4.561], [2.72, 8.297, 6.823], [10.601, 3.904, 10.323], [2.813, 0.641, 0.119]], "Mg": [[6.061, 9.543, 7.48], [0.971, 9.908, 1.772], [6.849, 3.328, 3.389], [7.567, 7.284, 6.96], [5.135, 5.248, 4.646], [3.924, 10.406, 5.114], [2.084, 1.464, 3.06], [1.815, 8.322, 4.086], [8.842, 5.529, 1.82], [9.855, 2.252, 1.89], [3.26, 0.127, 8.308], [2.181, 5.694, 6.29]], "O": [[10.343, 10.188, 8.666], [5.059, 8.607, 9.478], [7.091, 4.604, 1.922], [1.6, 1.194, 8.212], [6.647, 1.603, 9.554], [7.419, 5.676, 7.887], [3.2, 10.075, 10.31], [9.945, 7.668, 9.047], [5.56, 10.572, 0.548], [9.626, 4.637, 3.731], [3.125, 1.643, 9.949], [5.022, 3.335, 4.052], [2.68, 4.052, 10.136], [8.878, 7.146, 2.959], [1.22, 4.609, 5.1], [8.722, 9.571, 10.544], [10.105, 0.207, 1.331], [4.367, 6.571, 3.5], [5.032, 3.145, 8.059], [7.279, 0.111, 3.614], [9.891, 3.888, 0.77], [5.768, 9.964, 5.564], [1.141, 10.491, 3.712], [8.588, 3.576, 8.82], [4.014, 4.978, 6.289], [6.448, 4.307, 10.063], [4.555, 4.799, 1.044], [8.434, 5.887, 10.323], [0.513, 10.564, 6.264], [3.792, 1.261, 3.886], [3.031, 7.522, 7.958], [0.726, 2.838, 3.056], [6.088, 8.595, 3.22], [0.553, 2.78, 9.871], [7.136, 4.854, 4.7], [0.06, 5.071, 9.519], [5.884, 2.46, 1.199], [7.867, 8.564, 5.104], [3.115, 9.6, 6.773], [5.124, 0.494, 7.87], [7.989, 0.902, 0.863], [2.446, 6.384, 0.489], [3.874, 2.323, 5.911], [2.053, 7.604, 5.861], [10.511, 6.733, 0.775], [4.407, 6.03, 9.443], [9.806, 1.723, 7.437], [3.564, 9.069, 3.758], [1.133, 5.455, 2.618], [7.941, 9.007, 8.001], [7.231, 2.083, 7.077], [2.441, 3.512, 7.774], [4.377, 8.306, 1.342], [9.081, 3.841, 6.196], [9.077, 6.471, 5.577], [5.59, 7.586, 7.284], [2.181, 0.686, 1.281], [8.391, 2.166, 3.277], [10.407, 8.646, 4.619], [1.398, 8.085, 2.214], [9.389, 0.462, 4.565]], "Si": [[5.981, 1.834, 8.108], [9.962, 6.383, 10.009], [0.58, 4.333, 3.689], [3.515, 5.308, 10.616], [7.672, 4.889, 9.209], [3.874, 3.542, 6.997], [9.172, 9.132, 9.032], [6.716, 9.503, 4.374], [9.078, 7.676, 4.407], [0.203, 0.609, 7.665], [2.072, 2.786, 9.239], [4.595, 9.333, 0.148], [4.564, 8.057, 2.984], [8.664, 2.833, 7.381], [10.674, 10.28, 4.795], [1.253, 6.64, 1.541], [5.998, 4.098, 0.871], [6.472, 1.187, 0.372], [8.687, 4.922, 5.077], [4.573, 7.327, 8.503]]}}, "run_times": ["melt and quench on the learned potential PET-MAD-S 1.6 (with VASP's single points, to correct its pressure), 6 runs (99 to 104 atoms): 7,210 to 10,115 s each on 4 vCPUs (AMD EPYC).", "r²SCAN+rVV10 relaxation in VASP, 6 runs (99 to 104 atoms): 246 to 863 s each on 16 vCPUs (AMD EPYC, Intel Xeon).", "r²SCAN response to a field in VASP, 4 runs (99 to 104 atoms): 497 to 1,345 s each on 16 vCPUs (AMD EPYC, Intel Xeon).", "r²SCAN+rVV10 force constants in VASP, 4 runs (99 to 104 atoms): 544 to 675 s each on 16 vCPUs (AMD EPYC, Intel Xeon).", "r²SCAN+rVV10 elastic constants in VASP, 6 runs (99 to 104 atoms): 533 to 1,112 s each on 16 vCPUs (AMD EPYC, Intel Xeon).", "HSE06 levels in VASP, 4 runs (99 to 104 atoms): 124 to 160 s each on 16 vCPUs (AMD EPYC).", "r²SCAN optical spectrum in VASP, 4 runs (99 to 104 atoms): 372 to 540 s each on 16 vCPUs (AMD EPYC, Intel Xeon).", "r²SCAN response to a field in VASP (again, by damped steps, as the Born charges had missed their sum rule) (104 atoms): 2,241 s on 16 vCPUs (AMD EPYC)."]}